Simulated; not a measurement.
{"formula": "Cs6PbS4", "space_group": "P6_3mc", "property": "band gap under pressure", "method": {"name": "r²SCAN+rVV10, from cells of slightly less and more volume with the shape and atoms relaxed, at 0 K", "program": "dft", "known_error": "In our tests of r²SCAN on nine mostly stiff crystals without moments, the gap's dE/d ln V was on average 1.0 eV from the measured one and its dE/dP 7 meV per GPa, though a soft crystal's error per GPa can be many times that."}, "notes": ["The slopes leave out spin–orbit coupling, which can change them."], "caution": "Some of these results are doubtful; see the notes after them.", "structure": {"cell": {"a": 11.214, "c": 7.949}, "sites": [["Cs", "6c", 0.1477, 0.8523, 0], ["Cs", "6c", 0.4731, 0.5269, 0.3039], ["Pb", "2b", "1/3", "2/3", 0.6754], ["S", "2b", "1/3", "2/3", 0.0205], ["S", "6c", 0.1898, 0.8102, 0.5804]], "relaxed_in": "r²SCAN+rVV10", "starting_structure": "a guess, made by putting other elements into another crystal's structure, and relaxing or resizing it with learned potentials"}, "values": {"gap_slope_with_pressure_meV_per_GPa": 43.4, "gap_slope_with_log_volume_eV": -0.63, "least_direct_gap_slope_with_log_volume_eV": -0.97, "hydrostatic_bulk_modulus_GPa": 14.5}, "ground_state": {"method": "r²SCAN+rVV10", "program": "dft", "energy_above_hull_meV_per_atom": 0, "band_gap_eV": 1.94, "band_gap_with_spin_orbit_eV": 1.87, "magnetic_order": "none"}, "notes_on_the_results": {"notes": ["With 2% less and more volume (steps of 0.02 in ln V), and the shape and atoms relaxed, the pressure changes by +0.30 and −0.29 GPa, which is a bulk modulus of 14.5 GPa. Each 1% of volume changes a by 0.01% and c by 0.97%.", "The r²SCAN+rVV10 gap changes by +12 meV when squeezed and by −13 meV when stretched, so dE/d ln V is −0.63 eV and dE/dP is 43.4 meV per GPa.", "The least direct gap changes by +20 meV when squeezed and by −19 meV when stretched, so its dE/d ln V is −0.97 eV and its dE/dP is 67.0 meV per GPa.", "A slope of under 1 eV in the volume is within the method's error, so even its sign is unsure.", "The remaining notes are on the crystal's structure and ground state.", "Spin–orbit coupling narrows the gap in r²SCAN+rVV10 little, if at all. In our tests on such compounds of Pb, Bi or Po, that gap was typically 20 to 30% narrower than HSE06's, which may itself be too wide."]}, "run_times": {"this_property": ["r²SCAN+rVV10 relaxation in a fixed cell, 5 runs (22 atoms, 80 k-points): from 26 s (3 steps) to 67 s (5 steps) on 16 vCPUs (Intel Xeon), summing to 3.8 min.", "r²SCAN+rVV10 single point with band energies, 3 runs (22 atoms, 12 k-points, bands at 22 k-points): 17 to 29 s each on 16 vCPUs (Intel Xeon), summing to 63 s.", "Together these used 78 vCPU-minutes."]}}